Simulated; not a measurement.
{"formula": "Cr2FeB2", "space_group": "P4/mbm", "property": "magnetocrystalline anisotropy and orbital moments", "method": {"name": "r²SCAN with spin–orbit coupling, in the projected form, by second variation, summed by tetrahedra, without the spins' canting", "program": "dft", "known_error": "On 20 ferromagnetic metals in our tests, given their measured structures and orders, it had the measured easy direction for 16 and the anisotropy constant within a factor of two for 10, but another order can reverse its sign. r²SCAN has no unique form for spins that can tilt. On 60 random magnets with small cells, in the DFT code but with smearing, older PAW data and coarser k-meshes, the spin–orbit part in its multicollinear form, which we trust less, differed from the projected form's by a median of 21%, and had the other sign for 6."}, "notes": ["In the calculated order, spins are opposed in all of the Fe–Fe pairs at 2.90 Å and in none at 3.89 Å. The real crystal's pattern can be another.", "The anisotropy is for 0 K, and includes the dipolar energy. We haven't tested the orbital moments against measurements.", "The remaining notes are on the crystal's structure and ground state.", "r²SCAN puts the magnetic metals Cr, Fe and Co too low in energy beside many of their compounds, so one that has been made can seem unstable, most of all where that element is among its competing phases.", "r²SCAN can give a metal moments that are too large, or that the real one lacks, and can choose the wrong order."], "caution": "The crystal's structure or ground state is in some doubt; see the notes after the results.", "values": {"anisotropy_constant_MJ_per_m3": 0.19, "anisotropy_energy_meV_per_magnetic_atom": 0.052, "easy_axis": "c", "direction_is_clear_of_the_k_point_error": true, "orbital_moments_μB": {"spins along c": {"Fe": 0.04}, "spins along a": {"Fe": 0.039}}}, "structure": {"cell": {"a": 5.508, "c": 2.896}, "sites": [["Cr", "4g", 0.1743, 0.6743, 0], ["Fe", "2b", 0, 0, 0.5], ["B", "4h", 0.3855, 0.8855, 0.5]], "relaxed_in": "r²SCAN", "starting_structure": "a calculated one from the Alexandria database"}, "ground_state": {"method": "r²SCAN", "program": "dft", "energy_above_hull_meV_per_atom": 26, "magnetic_order": "antiferromagnetic"}, "notes_on_the_results": {"notes": ["Spin–orbit coupling is added to the collinear state by second variation. In r²SCAN the spin moments within atomic spheres are Fe ±2.41 μB.", "The easy axis is c. Spins at right angles to it, along a, cost 0.052 meV per magnetic atom more, so K = 0.191 MJ/m³, to within about 0.010 from the k-points and how they are summed.", "In meV per magnetic atom, the energy along a less that along c is made of +0.095 from spin–orbit coupling in second variation with smearing, +0.005 from removing the smearing and −0.048 from the dipolar fields between the atoms (without a sample's shape). Half the change in each element's spin–orbit energy is Cr +0.059, Fe +0.034, B +0.000. That splits what two elements cause together equally between them, and would add up to the first part if second order were exact.", "Orbital moments are means over a site's atoms, projected on orthogonalised (Löwdin) atomic orbitals, in second variation, and positive where parallel to the atom's spin.", "The dipolar part is summed over the spin density of the run without spin–orbit coupling. It leaves out each atom's field on itself, taking an atom to be all the points that lie nearest to it. With touching spheres as the atoms, it would be −0.044 meV per magnetic atom, in place of −0.048.", "In its projected form, r²SCAN sees the spin density only along the direction that is being tested, so a tilt of the spins away from that direction has no exchange field. Symmetry lets the spins cant when they lie along some of these directions. The projected form leaves out the energy of that canting, which can exceed the whole anisotropy, and reverse its sign.", "The finest k-mesh has 2,000 points. The directions' energies are summed on it by tetrahedra, which have no smearing but converge more slowly with the k-mesh. The density, the spin and orbital moments and the elements' shares have a Gaussian smearing of 0.1 eV. The PAW data and the cutoff, of 561 eV, are the defaults of the DFT code.", "The remaining notes are on the crystal's structure and ground state.", "Against the structure on which the magnetic orders were first compared, the lowest one's relaxation strains the crystal by up to 1.2%."]}, "run_times": {"this_property": ["r²SCAN single point (20 atoms, 250 k-points, spin-polarised): 50 s on 4 vCPUs (Intel Xeon).", "NumPy and SciPy, dipolar sum over the spin density: 16 s on 4 vCPUs (Intel Xeon).", "r²SCAN single point with force-theorem magnetic anisotropy, continued from the converged state (20 atoms, 250 k-points, 2,000-point k-mesh for the non-self-consistent bands, spin-polarised): 8.4 min on 4 vCPUs (Intel Xeon).", "Together these used 38 vCPU-minutes."]}}